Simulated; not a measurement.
{"formula": "GeAs4S8", "space_group": "F-43m", "property": "relaxed structure and formation energy", "method": {"name": "r²SCAN+rVV10", "program": "dft", "known_error": "On compounds with a large volume per atom in our tests, it missed measured formation enthalpies by 0.06 eV per atom and volumes by 1.7% on average. Its competing phases and elements may have used any of our builds. Put on one zero, their energies agreed within 0.13 meV per atom in nine of ten, but about one magnetic run in fifty ended in another state."}, "notes": ["The hull is built from a list of measured and predicted phases of these elements, in the same method. Most of those were relaxed by a learned potential and then loosely by DFT, which in a few left the potential's cell as it was.", "A label such as S1 counts that element's sites, in the structure's order.", "Our list of phases has no other structure of this formula, so none was compared."], "caution": "Some of these results are doubtful; see the notes after them.", "values": {"formation_energy_eV_per_atom": -0.147, "energy_above_hull_meV_per_atom": 78, "cohesive_energy_eV_per_atom": 3.29, "band_gap_eV": 1.02, "gap_is_direct": false, "least_direct_gap_eV": 1.63, "density_g_per_cm3": 3.6, "volume_Å3_per_atom": 22.29, "magnetic_order": "none", "dimensions_of_bonding": 3, "is_polar": false, "nearest_neighbours_Å": {"Ge–S": 2.22, "As–S": 2.43}, "neighbours": {"Ge": "4 S at 2.22 Å [GeS₄ tetrahedron]", "As": "6 S (3 at 2.43 and 3 at 2.77 Å)", "S1": "1 Ge at 2.22 Å and 3 As at 2.77 Å", "S2": "3 As at 2.43 Å"}, "lowest_mixture_of_other_formulas": [{"formula": "As2S3", "space_group": "P2_1/c", "share_of_atoms": 0.769, "formation_energy_eV_per_atom": -0.172, "structure_is_from": "the Materials Project"}, {"formula": "GeS2", "space_group": "I-42d", "share_of_atoms": 0.231, "formation_energy_eV_per_atom": -0.399, "structure_is_from": "the Materials Project"}], "energy_above_that_mixture_meV_per_atom": 78}, "structure": {"cell": {"a": 10.504}, "sites": [["Ge", "4a", 0, 0, 0], ["As", "16e", 0.3854, 0.3854, 0.3854], ["S", "16e", 0.1218, 0.1218, 0.1218], ["S", "16e", 0.6163, 0.6163, 0.6163]], "relaxed_in": "r²SCAN+rVV10", "before_relaxation": {"source": "a calculated one from the Open Quantum Materials Database", "space_group": "F-43m", "cell": {"a": 10.608}, "sites": [["Ge", "4a", 0, 0, 0], ["As", "16e", 0.3853, 0.3853, 0.3853], ["S", "16e", 0.1223, 0.1223, 0.1223], ["S", "16e", 0.6157, 0.6157, 0.6157]]}}, "notes_on_the_results": {"notes": ["A learned potential took the relaxation's first steps, and DFT finished it. Its relaxation looked for no distortion of lower symmetry, except any that an order of spins or orbitals brings. A separate calculation of its harmonic phonons, in the same method, gave an imaginary mode. That may mean that the crystal would distort at 0 K. These values are for the structure as given.", "Through its 4 S, Ge shares corners with 12 As. Through its 6 S, As shares edges with 6 As, and corners with 3 Ge.", "The formation energy is relative to diamond Ge, grey As and orthorhombic S₈.", "No moments survive from a start with parallel spins.", "The band gap is indirect, from X to L. The least direct gap lies at L.", "At its size, the gap in r²SCAN+rVV10 is typically 20 to 40% too narrow, by our tests, and can be under half the real one."]}, "run_times": {"relaxation_and_ground_state": ["The learned potential PET-MAD, first guess at the structure, which DFT may not use (13 atoms): 10 s on 4 vCPUs (AMD EPYC).", "r²SCAN+rVV10 single point (13 atoms, 3×3×3 k-mesh, spin-polarised): 16 s on 4 vCPUs (AMD EPYC).", "r²SCAN+rVV10 relaxation (13 atoms, 3×3×3 k-mesh, 7 steps): 17 s on 4 vCPUs (AMD EPYC).", "r²SCAN+rVV10 relaxation (13 atoms, 5×5×5 k-mesh, 2 steps): 7 s on 16 vCPUs (AMD EPYC).", "r²SCAN+rVV10 single point with band energies, 2 runs (13 atoms, 3×3×3 k-mesh): 8 s (bands at 6 k-points) and 14 s (bands at 22 k-points) on 4 vCPUs (AMD EPYC).", "Together these used 6.2 vCPU-minutes."]}}